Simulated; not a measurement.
{"formula": "KWO(P2O7)", "space_group": "P2_1/c", "property": "magnetic ordering temperature, exchange couplings and magnons", "method": {"name": "r²SCAN+U (U = 3 eV on W) fit to collinear orders' energies, with a classical Monte Carlo", "program": "The DFT code and UppASD 6.0.2", "known_error": "On oxides and fluorides with a U it was mostly too low, and came within a quarter of the measured ordering temperature for 7 of 9 in our first test but only 1 of 11 in a second, where it gave 0.1 to 2 times the measured one, and it was far too high for a ferromagnetic iodide."}, "notes": ["These values belong to the calculated collinear order, which may well not be the real one, and another order would have others.", "The couplings are from the energies of collinear orders, with the relaxed crystal held. 14 runs were made, in cells of up to 96 atoms. The k-meshes have 6 to 12 points.", "The model leaves out anisotropy, which can hold a collinear order against a small gain.", "The Curie–Weiss temperature is much rougher than an ordering temperature, and can have the wrong sign where couplings compete.", "A coupling's neighbours are the number of such pairs that an atom of its first site has, on average.", "With the same couplings, quantum spins S would have mean-field and Curie–Weiss temperatures (S + 1)/S times as large as these classical ones.", "With a U the couplings and magnons may still be too strong. Classical spins order too low, which can hide that in the temperature.", "The values leave out spin–orbit coupling.", "The remaining notes are on the crystal's structure and ground state.", "The gap in r²SCAN+U may be too narrow, but a U on Mo or W can also open a gap in a crystal that is really a metal.", "The magnetic orders were compared without spin–orbit coupling, which is strong on W, and can change which is lowest.", "r²SCAN+U can choose the wrong magnetic order, or give one to a crystal that really has none.", "A U can give moments to a compound with one d electron that really has none, as it does the metal SrVO₃, and VO₂, whose ions really pair."], "caution": "Some of these results are doubtful; see the notes after them.", "values": {"curie_temperature_K": null, "mean_field_temperature_K": null, "curie_weiss_temperature_K": -0.23, "model_keeps_the_order": false, "magnon_bandwidth_meV": null, "mean_spins_with_what_they_induce_μB": {"W": 1.0}, "chief_couplings": [{"pair": "W–W", "distance_Å": 5.06, "neighbours": 2, "J_meV": -0.09}, {"pair": "W–W", "distance_Å": 5.39, "neighbours": 1, "J_meV": 0.04}, {"pair": "W–W", "distance_Å": 5.43, "neighbours": 1, "J_meV": 0.05}, {"pair": "W–W", "distance_Å": 6.21, "neighbours": 2, "J_meV": 0.01}, {"pair": "W–W", "distance_Å": 7.02, "neighbours": 2, "J_meV": 0.0}, {"pair": "W–W", "distance_Å": 7.09, "neighbours": 2, "J_meV": 0.0}, {"pair": "W–W", "distance_Å": 7.92, "neighbours": 2, "J_meV": 0.0}]}, "structure": {"cell": {"a": 5.063, "b": 11.814, "c": 12.566, "beta": 112.68}, "sites": [["K", "4e", 0.1765, 0.1299, 0.4491], ["W", "4e", 0.4068, 0.1179, 0.1676], ["P", "4e", 0.1126, 0.0655, 0.867], ["P", "4e", 0.1155, 0.6942, 0.849], ["O", "4e", 0.0435, 0.2107, 0.118], ["O", "4e", 0.0691, 0.1758, 0.7877], ["O", "4e", 0.1416, 0.5881, 0.9147], ["O", "4e", 0.1854, 0.5298, 0.6427], ["O", "4e", 0.2445, 0.5261, 0.3186], ["O", "4e", 0.2994, 0.1073, 0.985], ["O", "4e", 0.4074, 0.7374, 0.8549], ["O", "4e", 0.497, 0.1285, 0.3127]], "relaxed_in": "r²SCAN+U (U = 3 eV on W)", "starting_structure": "a measured one from the Crystallography Open Database"}, "ground_state": {"method": "r²SCAN+U", "program": "dft", "energy_above_hull_meV_per_atom": 0, "magnetic_order": "ferromagnetic", "kind_of_order_is_decided_in_this_method": false}, "notes_on_the_results": {"notes": ["They are fitted to E = −Σ J e·e over pairs of unit vectors, so a positive J favours parallel spins. There are 7 couplings, out to 7.9 Å, which take in those of longer bonds. The fit misses the energies by 0.00 meV per spin, where those energies span 0.25 meV per spin. One of the orders lies 0.14 meV per spin below the calculated order.", "All of one atom's couplings add up to: W −0.06 meV.", "Cooled in UppASD, the model ends in another collinear order, 0.14 meV per spin below this order. In that state the W–W pairs at 5.06 Å that are parallel in this order have a mean cosine of −1.00, and the W–W pairs at 5.39 Å that are parallel in this order have a mean cosine of −1.00.", "In a classical Monte Carlo (UppASD) the cooled state orders at 0.36 K, against 0.83 K in mean field. Since that state isn't the collinear order that was calculated, neither of its temperatures is given as a value. In one direction the order has next to no stiffness, so the Monte Carlo's figure depends much on the shape of the sample that was simulated, and isn't given as a value.", "The remaining notes are on the crystal's structure and ground state.", "The magnetic order is undecided, since the lowest states are too close to rank with confidence.", "The gap depends on the order: in r²SCAN+U and on the same k-points, another state, with opposed spins and no net moment, has a gap that is 0.05 eV wider."]}, "run_times": {"this_property": ["r²SCAN+U single point, 14 runs (spin-polarised): from 18 s (48 atoms, 12 k-points) to 36 s (96 atoms, 6 k-points) on 16 vCPUs (AMD EPYC), summing to 6.2 min.", "UppASD, classical Heisenberg Monte Carlo temperature scan with the model's ground state (4 spins and 24 couplings per cell, supercells of some thousands of spins): 46 s on 16 vCPUs (AMD EPYC).", "Together these used 1.8 vCPU-hours."]}}